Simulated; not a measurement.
{"formula": "FrGdMo2O8", "space_group": "P2/c", "property": "band gap", "method": {"name": "HSE06, without phonons or spin–orbit coupling, but for the values that name the coupling", "program": "dft", "known_error": "In our tests on 35 oxides of early transition metals to which it gave over 4 eV, HSE06's gap was always wider than the measured one, mostly an edge of absorption, by 1.0 eV on average."}, "notes": ["That is with the moments along c, and is only an estimate, since a magnet's band edges may be other states in the two methods.", "Coordinates of k are in the reciprocal axes of the conventional cell.", "The remaining notes are on the crystal's structure and ground state.", "Nearly all the compounds of Fr from which the hull is built are copies of like elements' compounds, so a missing competing phase is likelier than usual.", "r²SCAN+U can choose the wrong magnetic order, or give one to a crystal that really has none."], "caution": "The crystal's structure or ground state is in some doubt; see the notes after the results.", "structure": {"cell": {"a": 9.801, "b": 5.079, "c": 8.128, "beta": 92.39}, "sites": [["Fr", "2e", 0, 0.0503, 0.25], ["Gd", "2f", 0.5, 0.9989, 0.25], ["Mo", "4g", 0.3072, 0.4779, 0.4901], ["O", "4g", 0.145, 0.3912, 0.9799], ["O", "4g", 0.3174, 0.2622, 0.3186], ["O", "4g", 0.3173, 0.2662, 0.6643], ["O", "4g", 0.4323, 0.2528, 0.9967]], "relaxed_in": "r²SCAN+U (U = 2.7 eV on Mo)", "starting_structure": "a guess, made by putting other elements into another crystal's structure, with its cell estimated from like compounds, by learned potentials and a fit to DFT's volumes"}, "values": {"band_gap_eV": 5.07, "gap_type": "indirect, but nearly direct", "valence_top_at": "Γ", "conduction_bottom_at": "zone-boundary point k = (0.5, 0, 0)", "least_direct_gap_eV": 5.08, "least_direct_gap_at": "zone-boundary point k = (0.5, 0, 0)", "band_gap_with_spin_orbit_eV": 5.07, "sizes_of_the_largest_moments_within_atomic_spheres_μB": {"Gd": 6.88}}, "ground_state": {"method": "r²SCAN+U", "program": "dft", "energy_above_hull_meV_per_atom": 0, "band_gap_eV": 4.03, "band_gap_with_spin_orbit_eV": 4.02, "magnetic_order": "antiferromagnetic", "kind_of_order_is_decided_in_this_method": false}, "notes_on_the_results": {"notes": ["Spin–orbit coupling doesn't change the gap in r²SCAN+U on this structure, and so is taken not to change HSE06's.", "The remaining notes are on the crystal's structure and ground state.", "The magnetic order is undecided, since the lowest states are too close to rank with confidence."]}, "run_times": {"this_property": ["HSE06 single point with band energies (24 atoms, 8 k-points, bands at 6 k-points, spin-polarised): 26 s on 32 vCPUs (AMD EPYC)."]}}